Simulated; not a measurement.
{"formula": "Na3MnAs2", "space_group": "Ibam", "property": "Bader charges", "method": {"name": "r²SCAN, with Bader's analysis of the density", "program": "our DFT code", "known_error": "In our tests on over 100 crystals, our DFT code's and VASP's mean charges of an element differed by 0.01 e in the median, and by about 0.3 e at most, in perchlorates, where our DFT code's match a calculation with all the electrons."}, "notes": ["A Bader charge is not an oxidation state: in a salt it's usually smaller, and in an alloy it also counts how the atoms share the space.", "Our own script averages the atoms' charges, and gives any maximum of the density on a bond between two like atoms of a non-metal or metalloid to those atoms.", "Electrons between the atoms, as in an electride, count as an atom's unless the density has a maximum there.", "The remaining notes are on the crystal's structure and ground state.", "r²SCAN can give a metal moments that are too large, or that the real one lacks, and can choose the wrong order."], "values": {"mean_charges_e": {"Na": 0.81, "Mn": 0.78, "As": -1.6}, "mean_basin_volumes_Å3": {"Na": 11.0, "Mn": 15.0, "As": 47.7}}, "structure": {"cell": {"a": 6.769, "b": 13.741, "c": 6.166}, "sites": [["Na", "4a", 0, 0, 0.25], ["Na", "8j", 0.2053, 0.3155, 0], ["Mn", "4b", 0.5, 0, 0.25], ["As", "8j", 0.2018, 0.6057, 0]], "relaxed_in": "r²SCAN", "starting_structure": "a calculated one from the Alexandria database"}, "ground_state": {"method": "r²SCAN", "program": "our DFT code", "energy_above_hull_meV_per_atom": 68, "magnetic_order": "ferromagnetic"}, "run_times": {"this_property": ["Our DFT code, r²SCAN single point with Bader charges (12 atoms, 320 k-points, spin-polarised): 54 s on 16 vCPUs (Intel Xeon)."]}}